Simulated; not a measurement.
{"formula": "C11H12ClN3O", "space_group": "P-1", "property": "relaxed structure and formation energy", "method": {"name": "r²SCAN+rVV10", "program": "dft", "known_error": "On molecular and organic crystals with hydrogen in our tests, none with a Hubbard U, it put 14 formation energies 0.1 eV per atom below their measured enthalpies, and made volumes 5% too small, on average. Its competing phases and elements may have used any of our builds. Put on one zero, their energies agreed within 0.13 meV per atom in nine of ten, but about one magnetic run in fifty ended in another state."}, "notes": ["The hull is built from a list of measured and predicted phases of these elements, in the same method. Most of those were relaxed by a learned potential and then loosely by DFT, which in a few left the potential's cell as it was.", "The formation energy leaves out zero-point energy, which matters with so much hydrogen, and in our tests those of compounds rich in N–H bonds lay 0.06 to 0.19 eV per atom below their measured enthalpies.", "The cohesive energy is relative to free atoms, and not to free molecules.", "An organic compound can lie far above the hull and still keep, since its bonds change only over high barriers.", "The groups are judged by their atoms' distances, and leave out bonds to metals.", "A label such as C1 counts that element's sites, in the structure's order.", "The formation energy is relative to graphite, H₂ molecules, O₂ molecules, N₂ molecules and Cl₂ molecules.", "Our list of phases has no other structure of this formula, so none was compared.", "In a crystal of molecules, the gap in r²SCAN+rVV10 was typically 35 to 45% narrower than by G₀W₀ in our tests."], "structure": {"cell": {"a": 7.353, "b": 9.016, "c": 8.856, "alpha": 72.01, "beta": 68.93, "gamma": 77.25}, "sites": [["C", "2i", 0.0029, 0.0602, 0.2821], ["C", "2i", 0.0275, 0.0967, 0.6855], ["C", "2i", 0.0705, 0.5309, 0.2028], ["C", "2i", 0.0784, 0.8128, 0.1993], ["C", "2i", 0.1297, 0.3209, 0.5819], ["C", "2i", 0.1348, 0.1254, 0.1324], ["C", "2i", 0.216, 0.8749, 0.0447], ["C", "2i", 0.2377, 0.0357, 0.0149], ["C", "2i", 0.3289, 0.7947, 0.9212], ["C", "2i", 0.4549, 0.871, 0.7735], ["C", "2i", 0.4713, 0.028, 0.7481], ["H", "2i", -0.0142, 0.4384, 0.2936], ["H", "2i", 0.0399, 0.5572, 0.0849], ["H", "2i", 0.0779, 0.8715, 0.6272], ["H", "2i", 0.1644, 0.2457, 0.1016], ["H", "2i", 0.2082, 0.42, 0.5034], ["H", "2i", 0.2273, 0.4938, 0.1827], ["H", "2i", 0.3193, 0.672, 0.9401], ["H", "2i", 0.3424, 0.6164, 0.5982], ["H", "2i", 0.3742, 0.6411, 0.4111], ["H", "2i", 0.3841, 0.2206, 0.8446], ["H", "2i", 0.432, 0.9036, 0.3639], ["H", "2i", 0.4552, 0.1881, 0.3229], ["O", "2i", 0.2948, 0.6837, 0.5067], ["N", "2i", 0.0104, 0.6691, 0.269], ["N", "2i", 0.1569, 0.1835, 0.5495], ["N", "2i", 0.3666, 0.1032, 0.866], ["Cl", "2i", 0.4319, 0.4457, 0.8025]], "relaxed_in": "r²SCAN+rVV10", "before_relaxation": {"source": "a measured one from the Crystallography Open Database", "space_group": "P-1", "cell": {"a": 7.544, "b": 9.084, "c": 9.152, "alpha": 72.65, "beta": 66.61, "gamma": 76.96}, "sites": [["C", "2i", 0.0093, 0.0611, 0.2689], ["C", "2i", 0.0204, 0.0939, 0.6972], ["C", "2i", 0.0797, 0.5351, 0.1981], ["C", "2i", 0.085, 0.8171, 0.189], ["C", "2i", 0.1204, 0.3133, 0.5935], ["C", "2i", 0.1396, 0.1237, 0.1234], ["C", "2i", 0.2238, 0.8769, 0.036], ["C", "2i", 0.2439, 0.034, 0.0074], ["C", "2i", 0.3384, 0.7965, 0.9142], ["C", "2i", 0.463, 0.8696, 0.7697], ["C", "2i", 0.4771, 0.0241, 0.7462], ["H", "2i", 0.0101, 0.4525, 0.2785], ["H", "2i", 0.0529, 0.5544, 0.0994], ["H", "2i", 0.06, 0.8795, 0.6543], ["H", "2i", 0.1604, 0.2266, 0.0999], ["H", "2i", 0.1892, 0.3948, 0.5211], ["H", "2i", 0.2168, 0.5058, 0.1753], ["H", "2i", 0.3292, 0.6917, 0.9325], ["H", "2i", 0.335, 0.605, 0.603], ["H", "2i", 0.375, 0.63, 0.434], ["H", "2i", 0.3878, 0.1958, 0.8414], ["H", "2i", 0.4384, 0.9246, 0.3524], ["H", "2i", 0.4626, 0.1836, 0.3117], ["O", "2i", 0.3008, 0.6826, 0.5189], ["N", "2i", 0.0186, 0.6738, 0.2599], ["N", "2i", 0.1499, 0.1772, 0.5624], ["N", "2i", 0.3736, 0.0998, 0.86], ["Cl", "2i", 0.4341, 0.4377, 0.8001]]}}, "values": {"formation_energy_eV_per_atom": -0.201, "energy_above_hull_meV_per_atom": 171, "cohesive_energy_eV_per_atom": 4.89, "band_gap_eV": 2.58, "gap_is_direct": false, "least_direct_gap_eV": 2.62, "density_g_per_cm3": 1.53, "volume_Å3_per_atom": 9.23, "magnetic_order": "none", "covalent_groups_of_non_metals_per_formula_unit": {"C11H10N3": 1, "H2O": 1}, "dimensions_of_bonding": 0, "is_polar": false, "nearest_neighbours_Å": {"H–O": 0.98, "H–N": 1.04, "C–H": 1.08, "C–N": 1.31, "C–C": 1.37, "H–Cl": 2.03}, "neighbours": {"C1, C6, C9 and C10": "1 H at 1.08 Å and 2 C at 1.37 to 1.41 Å (C–C–C 119 to 121°)", "C2, C4 and C8": "1 N at 1.37 Å and 2 C at 1.41 to 1.43 Å", "C3": "3 H at 1.09 Å and 1 N at 1.45 Å", "C5": "1 H at 1.08 Å and 2 N at 1.31 and 1.37 Å (N–C–N 114°)", "C7": "3 C (2 at 1.41 and 1 at 1.43 Å)", "C11": "1 H at 1.09 Å, 1 N at 1.33 Å and 1 C at 1.39 Å (N–C–C 120°)", "H1, H2, H3, H4, H5, H6, H7, H11 and H12": "1 C at 1.08 to 1.09 Å", "H8 and H9": "1 O at 0.98 Å, facing 1 Cl at 2.17 to 2.18 Å (O–H···Cl 174 to 176°)", "H10": "1 N at 1.04 Å, facing 1 Cl at 2.03 Å (N–H···Cl 177°)", "O": "2 H at 0.98 Å (104° apart)", "N1": "3 C (2 at 1.37 and 1 at 1.45 Å)", "N2": "2 C at 1.31 and 1.37 Å (105° apart)", "N3": "1 H at 1.04 Å and 2 C at 1.33 and 1.37 Å (C–N–C 124°)", "Cl": "1 H at 2.03 Å"}, "lowest_mixture_of_other_formulas": [{"formula": "C", "share_of_atoms": 0.393}, {"formula": "NH3·H2O", "space_group": "Pbca", "share_of_atoms": 0.25, "formation_energy_eV_per_atom": -0.675}, {"formula": "NH4Cl", "space_group": "P-43m", "share_of_atoms": 0.214, "formation_energy_eV_per_atom": -0.706, "structure_is_from": "the Materials Project"}, {"formula": "NH3", "space_group": "P2_13", "share_of_atoms": 0.143, "formation_energy_eV_per_atom": -0.365, "structure_is_from": "the Materials Project"}], "energy_above_that_mixture_meV_per_atom": 171}, "measured": ["Measured at an unlisted temperature: a = 7.544 Å, b = 9.084 Å, c = 9.152 Å, α = 72.65°, β = 66.61° and γ = 76.96° (Kettmann et al., Acta Crystallographica C, 2002; COD 2012774). The relaxed volume is 5.2% smaller. In the measured cell, the relaxed fractional coordinates put every atom but H within 0.14 Å of its measured place, and every H within 0.28 Å. A measured place of H is often rough, above all where it was found with X-rays, which hardly see H and put it too near the atom that it is bonded to."], "notes_on_the_results": {"notes": ["DFT reaches this structure both by itself and after a learned potential has taken the relaxation's first steps. No distortion of lower symmetry was looked for, except any that an order of spins or orbitals brings, so the crystal may be unstable against one.", "Its volume ends 5% smaller than in the measured structure from which it began. The calculation leaves out thermal and zero-point expansion.", "The strongest bonds, judged by their lengths, form separate C₁₁H₁₀N₃ and H₂O groups and single Cl atoms, and the shortest contact between those is H–Cl at 2.03 Å. Between atoms other than H it is N–Cl at 3.08 Å.", "No moments survive from a start with parallel spins.", "The band gap is indirect, from the zone-boundary point k = (0.5, 0.5, 0) to the zone-boundary point k = (0, 0.5, 0). The least direct gap lies at the zone-boundary point k = (0, 0.5, 0). Here k is in the reciprocal axes of the conventional cell."]}, "run_times": {"relaxation_and_ground_state": ["The learned potential PET-MAD, first guess at the structure, which DFT may not use (56 atoms): 25 s on 4 vCPUs (Intel Xeon).", "r²SCAN+rVV10 single point, 2 runs (56 atoms, 3×3×3 k-mesh, spin-polarised): 17 s each on 16 vCPUs (AMD EPYC).", "r²SCAN+rVV10 relaxation, 5 runs (56 atoms): from 9 s (3×3×3 k-mesh, 2 steps) to 46 s (3×3×3 k-mesh, 15 steps) on 16 vCPUs (AMD EPYC), summing to 1.9 min.", "r²SCAN+rVV10 single point with band energies, 2 runs (56 atoms, 3×3×3 k-mesh): 15 s (bands at 45 k-points) and 20 s (bands at 85 k-points) on 16 vCPUs (AMD EPYC).", "Together these used 50 vCPU-minutes."]}}